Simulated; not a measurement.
{"film": "phosphosilicate glass with one P to eight Si", "guest": "Na", "charge": "+1", "method": "Plane-wave PAW DFT in our DFT code, at Γ, in fixed periodic cells with one added atom of the guest. Many starts were proposed by a learned potential, and r²SCAN found every structure here, with a cutoff of 330 eV, coarse grids and a held total spin. Energies are single points at those structures, with a free spin and the program's search for lower electronic states, in r²SCAN, r²SCAN+rVV10 and PBEsol at 570 eV, and in HSE06 and DD-PBE0 at 510 eV. (The cutoffs are smooth, and the program's warnings quote their upper ends, 10% higher.) Another method may prefer another site, spin or path than r²SCAN's. DD-PBE0 is PBE0 with 1/ε∞ of exact exchange, here 0.46. A full shell with a wide gap was tested for a magnetic state only in r²SCAN. There is no spin–orbit coupling, and no thermal or zero-point term. A cell's highest filled and lowest empty Kohn–Sham levels are given where they lie at the guest, shifted for its images, which can put them outside the gap.", "cells": "The film is modelled by 5 periodic cells, with no surface, which were chosen from 12 for a low energy and a wide gap. Each was built from chosen groups, with no dangling bond, by Wooten, Winer and Weaire's bond switching on our own rough springs, at a chosen 2.2 g/cm³, so its chemistry is assumed, and a deposited film has more defects. The learned potential PET-MAD-S 1.6 then relaxed each, with or without a brief anneal, and kept whichever of 50 or more local disturbances lowered it, and r²SCAN+rVV10 relaxed it to zero stress. This record uses 3 of them.", "check_against_measurements": "r²SCAN's barrier of Cu⁺ is twice a tracer's 0.5 eV in a CVD glass with 4% P (Gupta et al., Appl. Phys. Lett., 1992), whose prefactor is too low for a hop in the bulk. In the method's main check, which it missed, singly charged ions' barriers in SiO₂ and As₂Se₃ were about a quarter too low.", "known_errors": "Cells' barriers scatter by a median 21% of their mean. A missed chain leaves a barrier too high, and a missed site too low. Searched twice as hard from another seed, 11 barriers under 2.8 eV moved by a mean of 7% (37% at worst). Higher ones are usually too high: 11 moved by a mean of 12% (39% at worst), mostly downwards. The RPA, at r²SCAN's structures, differed from 113 full shells' barriers by a mean of 4%, and VASP's r²SCAN from 14 barriers by 1%. In cells four times as large, 9 barriers at charge +1 moved by a mean of 1.4%, and 3 other saddles weren't found again. Real films have rarer and deeper traps, and other defects, than a few small cells do.", "film_alone": {"atoms_in_a_cell": {"Si": 32, "P": 4, "O": 74}, "density_g_per_cm3": 2.31, "r²SCAN_permittivity_at_Γ_as_a_median_of_three_cells": {"static": 4.0, "optical": 2.19}, "gap_at_Γ_eV": {"r²SCAN": 6.0, "r²SCAN+rVV10": 5.88, "PBEsol": 5.3, "HSE06": 7.1, "DD-PBE0": 10.04}}, "definitions": "A cell's barrier is the highest top on the lowest chain of hops found that takes the guest from its lowest site to a site at least 10 Å away, and counts from the lowest site. The search, in r²SCAN, pulled the guest from the low sites in many directions, ran elastic bands between some of them, converged the saddles that mattered, and relaxed to both sides of each. The other methods were run only at the first site and r²SCAN's one or two highest tops, so they can miss their own highest. It's that atom's own barrier, with no field and no other defect. The charge is the whole cell's, and the barrier has no correction for its images. The film's strain energy is that of its atoms as they stand, with the guest taken away, over the untouched film. Its lasting change compares the last site with the first, each emptied and relaxed. Two of the film's atoms count as bonded up to 0.33 Å over their covalent radii's sum, unless both are Si, Ge, B or P and they share two or more N, O or C neighbours. A bond is listed as broken or made only if their distance also changes by over 0.5 Å, and a metal's contacts with metals, Si or Ge aren't listed.", "this_charge's_mean_energy_over_the_stablest_at_mid-gap_eV": {"r²SCAN": 0.0, "HSE06": 0.0}, "mean_barrier_eV": {"r²SCAN": 0.91, "r²SCAN+rVV10": 0.92, "PBEsol": 0.87, "HSE06": 0.92, "DD-PBE0": 0.95}, "methods_spread_percent_of_r²SCAN's": 9, "methods_agree_on_the_cells'_order": true, "rates": {"about": "log₁₀ of the rate a second of such a move, from each method's mean barrier, with an assumed prefactor of 10¹³ a second, no field, and the film and the charge unchanged. An error of 0.2 eV is 1.5 powers of ten at 400 °C.", "100 °C": {"r²SCAN": 0.7, "r²SCAN+rVV10": 0.6, "PBEsol": 1.2, "HSE06": 0.6, "DD-PBE0": 0.2, "r²SCAN's_slowest_and_fastest_cells": [0.0, 1.2]}, "400 °C": {"r²SCAN": 6.2, "r²SCAN+rVV10": 6.1, "PBEsol": 6.5, "HSE06": 6.1, "DD-PBE0": 5.9, "r²SCAN's_slowest_and_fastest_cells": [5.8, 6.4]}}, "by_cell": {"cell 1": {"search": "70 pulls and 5 bands met 16 sites and 5 converged saddles, in 2,175 force calls, until nothing was left to try.", "barrier_eV": {"r²SCAN": 0.88, "r²SCAN+rVV10": 0.88, "PBEsol": 0.81, "HSE06": 0.89, "DD-PBE0": 0.93, "RPA on r²SCAN's orbitals, at Γ only, with a screening cutoff of 400 eV": 0.88}, "r²SCAN": {"lowest_site": {"film's_bonds_changed": "none", "neighbours_Å": "O 2.20, O 2.50, O 2.56, O 2.62, O 2.83", "guest's_Bader_charge_e": 0.92, "cell's_moment_μB": 0, "film's_strain_energy_eV": 0.34, "atoms_within_3.6_Å_of_the_guest_xyz": "O 0.34 1.95 -0.96; O 2.20 -1.18 0.06; O 1.76 0.70 1.72; O -1.13 -2.29 0.57; O -2.18 -0.33 1.79; O -1.69 -1.95 -1.88; Si 2.95 -0.27 1.20; Si -1.64 -1.86 2.06; O -2.25 2.17 1.38; Si -3.16 0.83 1.23; O -0.35 -1.84 3.01; O -0.08 2.10 2.88; Si -1.70 -3.09 -0.72; Si 2.90 -1.65 -1.34"}, "highest_top": {"distance_from_the_lowest_site_Å": 8.1, "film's_bonds_changed_since_then": "none", "neighbours_Å": "O 2.39, O 2.47, O 2.58, O 2.78", "guest's_Bader_charge_e": 0.93, "cell's_moment_μB": 0, "film's_strain_energy_eV": 0.37, "atoms_within_3.6_Å_of_the_guest_xyz": "O 0.54 1.74 1.54; O 0.75 2.16 -0.93; O -1.31 -1.00 1.98; O -1.09 -2.56 -0.05; Si 0.68 2.97 0.48; Si -2.20 -1.97 1.01; O -2.71 0.64 -1.68; O 1.41 -2.93 0.72; O -3.22 -1.01 0.25; Si -0.45 -1.22 3.34; O 0.35 0.17 3.57"}, "hops": [{"top_eV": 0.87, "neighbours_at_the_top_Å": "O 2.10, O 2.28, O 2.32, O 2.56, O 2.86", "next_site_eV": 0.47, "neighbours_there_Å": "O 2.21, O 2.27, O 2.34, O 2.50, O 2.57, O 2.91", "guest_moves_Å": 3.7, "film's_largest_move_Å": 0.4}, {"top_eV": 0.63, "neighbours_at_the_top_Å": "O 2.10, O 2.23, O 2.38, O 2.80, O 2.84", "next_site_eV": 0.14, "neighbours_there_Å": "O 2.19, O 2.55, O 2.62, O 2.68", "guest_moves_Å": 3.2, "film's_largest_move_Å": 0.2}, {"top_eV": 0.88, "neighbours_at_the_top_Å": "O 2.39, O 2.47, O 2.58, O 2.78", "next_site_eV": 0.68, "neighbours_there_Å": "O 2.28, O 2.43, O 2.75", "guest_moves_Å": 5.4, "film's_largest_move_Å": 0.7}], "film's_bonds_changed_at_the_end": "none", "lasting_change_in_the_film_eV": 0.0}}, "cell 2": {"search": "88 pulls and 7 bands met 21 sites and 14 converged saddles, in 3,236 force calls, until nothing was left to try.", "barrier_eV": {"r²SCAN": 0.91, "r²SCAN+rVV10": 0.91, "PBEsol": 0.86, "HSE06": 0.92, "DD-PBE0": 0.96}, "r²SCAN": {"lowest_site": {"film's_bonds_changed": "none", "neighbours_Å": "O 2.24, O 2.43, O 2.60, O 2.72", "guest's_Bader_charge_e": 0.93, "cell's_moment_μB": 0, "film's_strain_energy_eV": 0.34, "atoms_within_3.6_Å_of_the_guest_xyz": "O 1.31 -1.81 0.18; O 0.31 2.05 1.27; O -2.55 -0.03 -0.50; O -1.16 1.64 -1.83; O 2.64 1.09 1.31; Si -2.62 0.93 -1.84; O -2.02 1.35 2.29; Si 1.88 2.51 1.27; Si -1.04 2.60 2.02; P 1.33 -3.14 0.81"}, "highest_top": {"distance_from_the_lowest_site_Å": 3.2, "film's_bonds_changed_since_then": "none", "neighbours_Å": "O 2.37, O 2.44, O 2.65", "guest's_Bader_charge_e": 0.94, "cell's_moment_μB": 0, "film's_strain_energy_eV": 0.35, "atoms_within_3.6_Å_of_the_guest_xyz": "O 1.19 -1.79 -0.98; O -2.19 0.88 -0.64; O -0.58 -2.49 0.72; O -0.80 2.96 -0.17; Si -2.15 2.24 0.32; Si 0.29 -3.11 -0.52; O -1.98 1.80 1.88; Si -2.53 0.76 -2.25; P 2.61 -1.56 -1.71; O 2.65 -0.24 -2.31"}, "hops": [{"top_eV": 0.91, "neighbours_at_the_top_Å": "O 2.37, O 2.44, O 2.65", "next_site_eV": 0.42, "neighbours_there_Å": "O 2.35, O 2.40, O 2.42, O 2.65", "guest_moves_Å": 7.9, "film's_largest_move_Å": 0.3, "lesser_sites_passed": 3}, {"top_eV": 0.54, "neighbours_at_the_top_Å": "O 2.36, O 2.40", "next_site_eV": 0.44, "neighbours_there_Å": "O 2.36, O 2.40, O 2.60, O 2.61, O 2.62", "guest_moves_Å": 2.3, "film's_largest_move_Å": 0.3, "lesser_sites_passed": 1}], "film's_bonds_changed_at_the_end": "none", "lasting_change_in_the_film_eV": 0.0}}, "cell 3": {"search": "206 pulls and 11 bands met 29 sites and 14 converged saddles, in 4,963 force calls, of which the last 3,548 gained little or nothing.", "barrier_eV": {"r²SCAN": 0.96, "r²SCAN+rVV10": 0.97, "PBEsol": 0.92, "HSE06": 0.94, "DD-PBE0": 0.98}, "r²SCAN": {"lowest_site": {"film's_bonds_changed": "none", "neighbours_Å": "O 2.19, O 2.42, O 2.44, O 2.58, O 2.79, O 2.79", "guest's_Bader_charge_e": 0.91, "cell's_moment_μB": 0, "film's_strain_energy_eV": 0.34, "atoms_within_3.6_Å_of_the_guest_xyz": "O 0.64 -0.27 2.08; O 1.09 -0.65 -2.06; O -1.25 2.10 0.06; O -1.91 -1.43 0.99; O -1.53 -1.10 -2.05; O 1.27 2.43 0.54; O 0.14 -3.00 0.52; Si -0.13 -1.39 -2.87; Si -0.18 3.13 0.72; Si -1.13 -2.75 1.50; Si 2.25 0.47 -2.47; O 3.13 0.77 -1.13; P 0.57 -1.23 3.18; O -3.34 0.75 0.70; Si -3.17 -0.58 1.59"}, "highest_top": {"distance_from_the_lowest_site_Å": 5.4, "film's_bonds_changed_since_then": "none", "neighbours_Å": "O 2.29, O 2.46, O 2.53, O 2.75", "guest's_Bader_charge_e": 0.92, "cell's_moment_μB": 0, "film's_strain_energy_eV": 0.38, "atoms_within_3.6_Å_of_the_guest_xyz": "O -0.10 -1.16 1.97; O 1.11 -0.75 -2.06; O -0.04 1.52 -2.02; O -1.71 2.15 -0.20; Si -0.54 2.78 -1.14; Si 0.35 0.36 -3.06; Si -1.26 -0.43 2.89; O -1.19 1.19 2.73; O 0.66 3.16 -0.17; O -2.76 0.44 -1.84; O 2.28 -2.07 1.57; O -2.62 -0.83 2.12; Si 0.88 -2.43 2.33; P 2.71 -0.76 -2.11; Si -3.12 1.53 -0.72"}, "hops": [{"top_eV": 0.91, "neighbours_at_the_top_Å": "O 2.12, O 2.48, O 2.53, O 2.73, O 2.76, O 2.76, O 2.77", "next_site_eV": 0.52, "neighbours_there_Å": "O 2.29, O 2.57, O 2.57, O 2.64, O 2.76, O 2.80", "guest_moves_Å": 4.1, "film's_largest_move_Å": 0.3, "lesser_sites_passed": 1}, {"top_eV": 0.96, "neighbours_at_the_top_Å": "O 2.29, O 2.46, O 2.53, O 2.75", "next_site_eV": 0.21, "neighbours_there_Å": "O 2.35, O 2.42, O 2.70, O 2.77, O 2.79", "guest_moves_Å": 4.4, "film's_largest_move_Å": 1.1}, {"top_eV": 0.4, "neighbours_at_the_top_Å": "O 2.20, O 2.40, O 2.42", "next_site_eV": 0.11, "neighbours_there_Å": "O 2.24, O 2.39, O 2.44, O 2.46, O 2.57", "guest_moves_Å": 2.3, "film's_largest_move_Å": 0.9}, {"top_eV": 0.95, "neighbours_at_the_top_Å": "O 2.18, O 2.22, O 2.33, O 2.42, O 2.82", "next_site_eV": 0.43, "neighbours_there_Å": "O 2.20, O 2.35, O 2.47, O 2.57, O 2.60, O 2.71", "guest_moves_Å": 3.6, "film's_largest_move_Å": 0.3}], "film's_bonds_changed_at_the_end": "none", "lasting_change_in_the_film_eV": 0.0}}}, "run_times": ["further relaxations at one charge, in r²SCAN at the searches' cutoff, in our DFT code, 3 runs (111 atoms): 751 to 947 s each on 8 vCPUs (AMD EPYC, Intel Xeon).", "a stretch of the search for hops, in r²SCAN at the searches' cutoff, in our DFT code, 5 runs (111 atoms): 546 to 7,294 s each on 8 vCPUs (AMD EPYC, Intel Xeon).", "single points in r²SCAN, with the search for lower states, in our DFT code, 7 runs (110 to 111 atoms): 91 to 276 s each on 8 vCPUs (AMD EPYC, Intel Xeon).", "single points in r²SCAN, then r²SCAN+rVV10, then PBEsol, with the search for lower states, in our DFT code, 8 runs (111 atoms): 67 to 119 s each on 8 vCPUs (AMD EPYC, Intel Xeon).", "single points in HSE06, then DD-PBE0, with the search for lower states, in our DFT code, 8 runs (111 atoms): 14 to 21 s each on one H200.", "relaxations of the film with the guest taken out, in r²SCAN at the searches' cutoff, in our DFT code, 3 runs (110 atoms): 154 to 233 s each on 4 vCPUs (AMD EPYC, Intel Xeon).", "single point with r²SCAN, then the RPA, in our DFT code, 3 runs (111 atoms): 41 to 51 s each on one H200."]}